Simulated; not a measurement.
{"material": "an amorphous solid of 34.0% N, 66.0% Si by atoms, at 3.3 g/cm³", "nominal_atomic_percent": {"N": 34.0, "Si": 66.0}, "how_its_cells_were_made": "Learned potentials (NEPs) cooled 6 melts of about 100 atoms (starting temperature 2800 to 3200 K) at 5 to 88 K/ps, at the stated density. Of several coolings of each, the amorphous one of lowest energy was annealed by the learned potential PET-MAD. The amorphous ones were 6 from NEP89. VASP, in r²SCAN+rVV10 without spin, then relaxed each glass's atoms at 0 K. Springs hindered gas molecules from forming while it was hot. The density is an input. So fast a quench leaves far more dangling bonds than a real film has, and the composition may really crystallise or unmix.", "cell": "Number 1 of 6. One cell's values scatter about the glass's.", "atoms_in_the_cell": {"N": 34, "Si": 66}, "structure": {"method": "A learned potential's quench, last relaxed in r²SCAN+rVV10 by our DFT code.", "cubic_cell_side_angstrom": 10.544, "positions_angstrom": {"N": [[0.07, 10.21, 1.12], [4.28, 9.19, 2.99], [1.93, 8.28, 1.91], [9.68, 1.37, 7.14], [0.14, 5.94, 8.94], [1.02, 7.85, 7.11], [5.75, 7.69, 4.9], [9.22, 0.68, 9.63], [9.29, 9.25, 7.1], [1.3, 0.59, 9.37], [8.39, 10.4, 2.57], [0.18, 4.1, 3.78], [3.01, 8.46, 5.31], [1.59, 5.67, 2.03], [8.15, 9.0, 10.54], [1.24, 2.69, 5.81], [3.63, 6.67, 3.42], [7.22, 10.45, 8.08], [0.81, 6.74, 4.48], [2.26, 4.49, 7.78], [10.26, 4.7, 6.61], [2.57, 6.84, 9.2], [0.39, 8.52, 9.9], [9.72, 7.88, 2.11], [6.85, 8.27, 2.39], [2.66, 4.63, 4.68], [0.05, 3.18, 9.02], [3.0, 10.54, 0.93], [8.02, 0.73, 5.36], [2.07, 0.01, 3.73], [8.51, 7.29, 4.38], [1.41, 10.51, 6.52], [5.11, 8.85, 0.4], [10.53, 9.18, 4.68]], "Si": [[2.86, 6.84, 1.88], [0.35, 1.29, 5.95], [2.78, 10.15, 5.3], [1.31, 5.33, 3.68], [9.34, 2.09, 8.65], [4.63, 2.72, 6.28], [9.19, 4.46, 3.04], [9.03, 6.22, 1.66], [9.79, 0.84, 2.16], [8.12, 5.64, 4.78], [7.13, 8.27, 4.12], [4.82, 0.57, 5.66], [6.13, 1.0, 0.63], [8.19, 2.48, 5.11], [7.15, 2.86, 8.8], [6.25, 4.82, 3.97], [5.26, 5.52, 7.21], [1.91, 4.37, 0.91], [2.76, 9.71, 2.38], [10.35, 3.67, 0.16], [0.32, 0.2, 3.99], [6.14, 7.62, 6.63], [6.47, 3.34, 0.88], [5.63, 9.41, 1.91], [4.19, 3.75, 1.72], [0.49, 8.56, 1.1], [4.67, 5.93, 0.71], [6.74, 3.64, 6.58], [8.68, 2.78, 1.49], [2.76, 2.88, 4.94], [0.54, 4.51, 8.07], [6.78, 2.72, 3.26], [4.24, 8.0, 4.22], [0.01, 10.24, 9.95], [8.27, 8.96, 1.69], [3.95, 7.38, 8.28], [7.37, 10.48, 3.99], [5.55, 7.55, 9.91], [8.45, 0.17, 6.91], [8.8, 5.61, 6.92], [8.36, 7.79, 7.37], [1.92, 7.2, 5.79], [3.65, 2.77, 10.05], [5.19, 4.56, 9.44], [1.13, 2.4, 1.91], [3.03, 2.8, 7.89], [2.1, 1.29, 0.21], [3.24, 1.98, 2.91], [0.24, 9.14, 6.39], [4.3, 10.25, 10.4], [2.27, 0.65, 7.98], [5.18, 1.56, 8.86], [10.33, 3.57, 5.33], [7.55, 5.14, 8.83], [4.09, 5.04, 3.64], [9.39, 5.71, 10.06], [10.08, 7.74, 3.93], [1.03, 7.38, 8.78], [7.67, 10.51, 9.8], [5.8, 9.81, 7.29], [3.84, 9.65, 8.3], [2.88, 5.15, 9.49], [3.09, 5.36, 6.38], [6.75, 5.65, 1.75], [7.79, 7.54, 9.59], [5.33, 0.96, 3.47]]}}, "density": {"method": "It's an input.", "g_per_cm3": 3.3}, "pressure": {"method": "The static pressure at that density, in r²SCAN+rVV10 by our DFT code.", "known_error": "It was within 1.5 GPa of VASP's in 19 films. It depends on the quench, and isn't a prediction of a deposited film's stress.", "caution": "Some of these results are doubtful; see the notes after them.", "gpa": 17.1, "notes_on_the_results": {"caution": ["At this density the quenched network is strongly compressed, so the values below aren't those of a film that is free of stress."]}}, "thermal_conductivity": {"method": "Calculated by the harmonic theory of Allen and Feldman, in r²SCAN+rVV10 without spin, by our plane-wave PAW DFT code. That relaxed the cell's atoms again at its volume, to 0.003 eV/Å, and found its force constants by perturbation theory, at 500 eV and the k-point (¼, ¼, ¼). They were interpolated to 4×4×4 wavevectors. The long-ranged forces of the Born charges are left out in this cell, where the filled and empty levels at that k-point, which may be a defect's, lie within 0.5 eV, and the levels there are smeared by 0.05 eV. A mode's diffusivity sums its couplings to the others by the heat flux, and we gave that sum's delta function a Gaussian's standard deviation of 1.4 meV, which is four spacings of the lower half of the modes. The modes have Bose–Einstein statistics, and the structure is frozen at every temperature. Anharmonicity, the long free paths of sound waves, any electrons' heat and a film's interfaces are left out.", "known_error": "It failed its check, and can read far too low. For 17 films of silicon nitride, silicon and carbon at room temperature, it gave a median 0.7 of the measured value, and 0.4 to 1.0 for eight in ten. It told them apart no better than one constant does. Hydrogenated silicon came out at a third of the measured value, and a bulk diamond-like carbon at under a tenth. Three carbon films read 0.8 to 1.5 at room temperature, and 0.4 to 0.9 at 100 K.", "at_300_k_w_per_m_k": 1.05, "along_x_y_and_z_at_300_k_w_per_m_k": [1.1, 1.03, 1.02], "by_temperature_w_per_m_k": {"100 K": 0.481, "150 K": 0.718, "200 K": 0.877, "250 K": 0.982, "300 K": 1.05, "400 K": 1.14, "500 K": 1.18, "600 K": 1.21}}, "run_times": ["r²SCAN+rVV10 relaxation, perturbation theory and Allen–Feldman sums in our DFT code (100 atoms): 453 s on 16 vCPUs (AMD EPYC)."]}